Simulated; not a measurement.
{"series": "Gases in amorphous silicon oxycarbide with 9% C and no H", "what_changes": "the gas", "about": "These values are gathered from the members' own records, and the series may have further members that aren't given here. A pair of members is compared in the methods that have both. The methods disagree on it if two put it in opposite orders, each by more than any stated margin, and it's otherwise too close to tell if one is within that margin. Signs are counted likewise. A percentage is null where the mean size is within the margin. Agreement between methods doesn't show that they're right.", "quantities": [{"quantity": "the energy of solution at the lowest site, above the free gas, in eV", "methods_and_checks": ["Plane-wave PAW DFT in VASP 6.6.1, at Γ, as medians over up to five periodic amorphous cells of about 100 to 150 atoms, each with one whole, neutral molecule or atom of the gas. The cells were quenched by a learned potential, or built by bond switching with an assumed chemistry, and then relaxed by DFT. A learned potential proposed the sites and paths, with N₂ standing in for O₂ and NO, and r²SCAN+rVV10 converged those that decide. The other methods are single points at its structures, and r²SCAN alone lacks long-range dispersion. There is no zero-point or thermal term. Only the whole gas is followed. One that reacts with a film may be held more tightly, or pass through in another form, which these values leave out. r²SCAN+rVV10's medians, with zero-point energy, were compared with measurements by marks that were set beforehand. For He, Ne, H₂, O₂, Ar and N₂ in plain, melt-quenched amorphous SiO₂ they're 0.07 eV from silica glass's heats of solution on average, and five bind too strongly. That passes the mark of 0.1 eV, but is 64% of their mean size, so it shows little more than that they're small. SiO₂ of ordinary density that was built by bond switching does the same. No other member was checked."], "members": [{"member": "He", "note": "In 5 of 5 cells, r²SCAN+rVV10 gives -0.05, -0.04, -0.04, -0.04 and -0.04.", "rev-vdW-DF2": -0.05, "PBE0-D3(BJ)": -0.05, "r²SCAN": 0.0}, {"member": "Ne", "note": "In 5 of 5 cells, r²SCAN+rVV10 gives -0.16, -0.14, -0.16, -0.15 and -0.16.", "r²SCAN+rVV10": -0.16, "rev-vdW-DF2": -0.1, "r²SCAN": -0.06}, {"member": "Ar", "note": "In 5 of 5 cells, r²SCAN+rVV10 gives -0.29, -0.25, -0.27, -0.27 and -0.27.", "r²SCAN+rVV10": -0.27, "rev-vdW-DF2": -0.27, "PBE0-D3(BJ)": -0.26}, {"member": "Kr", "note": "In 5 of 5 cells, r²SCAN+rVV10 gives -0.36, -0.32, -0.33, -0.32 and -0.34.", "r²SCAN+rVV10": -0.33, "rev-vdW-DF2": -0.33, "r²SCAN": -0.09}, {"member": "Xe", "note": "In 5 of 5 cells, r²SCAN+rVV10 gives -0.43, -0.39, -0.39, -0.42 and -0.42.", "r²SCAN+rVV10": -0.42, "rev-vdW-DF2": -0.4, "PBE0-D3(BJ)": -0.46, "r²SCAN": -0.07}, {"member": "H₂", "note": "In 5 of 5 cells, r²SCAN+rVV10 gives -0.14, -0.12, -0.13, -0.13 and -0.12.", "r²SCAN+rVV10": -0.13, "rev-vdW-DF2": -0.14, "PBE0-D3(BJ)": -0.15}, {"member": "HF", "note": "In 5 of 5 cells, r²SCAN+rVV10 gives -0.55, -0.56, -0.61, -0.53 and -0.59. Doubts: the gas sometimes reacted with the film in the learned potential.", "r²SCAN+rVV10": -0.56, "rev-vdW-DF2": -0.49, "PBE0-D3(BJ)": -0.44, "r²SCAN": -0.41}, {"member": "H₂O", "note": "In 5 of 5 cells, r²SCAN+rVV10 gives -0.60, -0.64, -0.85, -0.91 and -0.82. Doubts: the gas sometimes reacted with the film in the learned potential.", "r²SCAN+rVV10": -0.82, "rev-vdW-DF2": -0.74, "PBE0-D3(BJ)": -0.73}, {"member": "NH₃", "note": "In 5 of 5 cells, r²SCAN+rVV10 gives -0.88, -0.76, -1.29, -1.35 and -1.10. Doubts: the gas sometimes reacted with the film in the learned potential.", "PBE0-D3(BJ)": -1.06}, {"member": "CH₄", "note": "In 5 of 5 cells, r²SCAN+rVV10 gives -0.36, -0.33, -0.33, -0.34 and -0.37.", "r²SCAN+rVV10": -0.34, "rev-vdW-DF2": -0.36, "PBE0-D3(BJ)": -0.37, "r²SCAN": -0.1}, {"member": "CO", "note": "In 5 of 5 cells, r²SCAN+rVV10 gives -0.35, -0.32, -0.33, -0.35 and -0.34. Doubts: the gas sometimes reacted with the film in the learned potential.", "r²SCAN+rVV10": -0.34, "rev-vdW-DF2": -0.33, "r²SCAN": -0.12}, {"member": "N₂", "note": "In 5 of 5 cells, r²SCAN+rVV10 gives -0.32, -0.28, -0.29, -0.29 and -0.31. Doubts: the gas sometimes reacted with the film in the learned potential.", "r²SCAN+rVV10": -0.29, "rev-vdW-DF2": -0.29, "PBE0-D3(BJ)": -0.3, "r²SCAN": -0.09}, {"member": "NO", "note": "In 5 of 5 cells, r²SCAN+rVV10 gives -0.38, -0.35, -0.35, -0.38 and -0.38.", "rev-vdW-DF2": -0.33, "PBE0-D3(BJ)": -0.3, "r²SCAN": -0.14}, {"member": "O₂", "note": "In 5 of 5 cells, r²SCAN+rVV10 gives -0.32, -0.28, -0.30, -0.30 and -0.32.", "r²SCAN+rVV10": -0.3, "rev-vdW-DF2": -0.25, "PBE0-D3(BJ)": -0.22, "r²SCAN": -0.09}, {"member": "HCl", "note": "In 5 of 5 cells, r²SCAN+rVV10 gives -0.49, -0.44, -0.55, -0.48 and -0.49. Doubts: the gas sometimes reacted with the film in the learned potential.", "r²SCAN+rVV10": -0.49, "rev-vdW-DF2": -0.48, "PBE0-D3(BJ)": -0.48}, {"member": "CO₂", "note": "In 5 of 5 cells, r²SCAN+rVV10 gives -0.55, -0.45, -0.52, -0.53 and -0.52. Doubts: the gas sometimes reacted with the film in the learned potential.", "rev-vdW-DF2": -0.46, "PBE0-D3(BJ)": -0.47}, {"member": "Cl₂", "note": "In 5 of 5 cells, r²SCAN+rVV10 gives -0.68, -0.57, -0.60, -0.65 and -0.66. Doubts: the gas sometimes reacted with the film in the learned potential.", "r²SCAN": -0.24}]}, {"quantity": "the barrier to permeation, which is the highest energy on the lowest endless path minus the free gas's, in eV", "methods_and_checks": ["Plane-wave PAW DFT in VASP 6.6.1, at Γ, as medians over up to five periodic amorphous cells of about 100 to 150 atoms, each with one whole, neutral molecule or atom of the gas. The cells were quenched by a learned potential, or built by bond switching with an assumed chemistry, and then relaxed by DFT. A learned potential proposed the sites and paths, with N₂ standing in for O₂ and NO, and r²SCAN+rVV10 converged those that decide. The other methods are single points at its structures, and r²SCAN alone lacks long-range dispersion. There is no zero-point or thermal term. Only the whole gas is followed. One that reacts with a film may be held more tightly, or pass through in another form, which these values leave out. r²SCAN+rVV10's medians, with zero-point energy, were compared with measurements by marks that were set beforehand. Plain, melt-quenched amorphous SiO₂ passes, against silica glass. For He, Ne, H₂, O₂, Ar and N₂ the barriers to diffusion are off by 0.11 eV (14%) on average, and the permeabilities, at 200 to 1,000 °C, by a factor of 5. With Kr too, the permeabilities' activation energies are off by 0.16 eV (19%). Ar's barriers are too high, and O₂'s and N₂'s too low. SiO₂ of ordinary density that was built by bond switching is too open: its permeabilities are about 30 times too high, and their activation energies just miss their mark of 25%. A looser set of four barriers to diffusion, whose real films may differ from these cells, is off by 44%, and misses its mark of 35%. He's in amorphous ZrSiO₄ is within 1%, and water's is too low by under 10% in SiO₂ and by about a quarter in porous SiCOH, but H₂'s in hydrogenated carbon is six times too high. Against membranes that probably have pores or defects, with no mark, the activation energies of He and H₂ in SiC:H are six to eight times too high, and in the most methylated SiCOH, He's is about 20% too high and CO₂'s a third of the measured one. So a deposited film may pass a gas far more easily than these cells do. No other member was checked."], "members": [{"member": "He", "note": "In 5 of 5 cells, r²SCAN+rVV10 gives 0.67, -0.02, 0.06, 0.14 and 0.12.", "r²SCAN+rVV10": 0.12, "rev-vdW-DF2": 0.15, "PBE0-D3(BJ)": 0.1, "r²SCAN": 0.16}, {"member": "Ne", "note": "In 5 of 5 cells, r²SCAN+rVV10 gives 1.10, -0.08, 0.04, 0.19 and 0.16.", "r²SCAN+rVV10": 0.16, "rev-vdW-DF2": 0.3, "PBE0-D3(BJ)": 0.25, "r²SCAN": 0.25}, {"member": "Ar"}, {"member": "Kr", "note": "In 5 of 5 cells, r²SCAN+rVV10 gives 4.13, 0.07, 0.86, 1.59 and 1.36.", "r²SCAN+rVV10": 1.36, "rev-vdW-DF2": 1.5, "PBE0-D3(BJ)": 1.3, "r²SCAN": 1.63}, {"member": "Xe", "note": "In 5 of 5 cells, r²SCAN+rVV10 gives 5.79, 0.33, 1.50, 2.65 and 2.05.", "r²SCAN+rVV10": 2.05, "rev-vdW-DF2": 2.15, "PBE0-D3(BJ)": 1.89, "r²SCAN": 2.42}, {"member": "H₂", "note": "In 5 of 5 cells, r²SCAN+rVV10 gives 1.00, -0.06, 0.11, 0.20 and 0.13.", "r²SCAN+rVV10": 0.13, "rev-vdW-DF2": 0.18, "PBE0-D3(BJ)": 0.09, "r²SCAN": 0.22}, {"member": "HF", "note": "In 5 of 5 cells, r²SCAN+rVV10 gives 1.30, -0.27, -0.22, -0.07 and -0.21. Doubts: the gas sometimes reacted with the film in DFT; a lower path may have been missed; a cell's value may be too low.", "r²SCAN+rVV10": -0.21, "rev-vdW-DF2": -0.1, "PBE0-D3(BJ)": -0.09, "r²SCAN": -0.07}, {"member": "H₂O", "note": "In 5 of 5 cells, r²SCAN+rVV10 gives 0.75, -0.29, -0.01, 0.08 and -0.12. Doubts: the gas sometimes reacted with the film in the learned potential; a lower path may have been missed.", "r²SCAN+rVV10": -0.01, "rev-vdW-DF2": 0.15, "PBE0-D3(BJ)": 0.02, "r²SCAN": 0.18}, {"member": "NH₃", "note": "In 5 of 5 cells, r²SCAN+rVV10 gives 1.76, -0.25, 0.23, 0.38 and -0.04. Doubts: the gas sometimes reacted with the film in the learned potential; a lower path may have been missed.", "rev-vdW-DF2": 0.42, "PBE0-D3(BJ)": 0.26, "r²SCAN": 0.47}, {"member": "CH₄", "rev-vdW-DF2": 1.36, "PBE0-D3(BJ)": 1.08, "r²SCAN": 1.44}, {"member": "CO", "note": "In 5 of 5 cells, r²SCAN+rVV10 gives 2.50, -0.14, 0.20, 0.65 and 0.48. Doubts: the gas sometimes reacted with the film in the learned potential.", "r²SCAN+rVV10": 0.48, "PBE0-D3(BJ)": 0.49, "r²SCAN": 0.73}, {"member": "N₂", "note": "In 5 of 5 cells, r²SCAN+rVV10 gives 2.81, -0.11, 0.31, 0.79 and 0.61. Doubts: the gas sometimes reacted with the film in the learned potential.", "rev-vdW-DF2": 0.78, "PBE0-D3(BJ)": 0.62}, {"member": "NO", "note": "In 5 of 5 cells, r²SCAN+rVV10 gives 2.05, -0.21, 0.08, 0.42 and 0.27. Doubts: a relaxation failed; a cell's value is only a lower bound.", "r²SCAN+rVV10": 0.27, "rev-vdW-DF2": 0.44, "PBE0-D3(BJ)": 0.37, "r²SCAN": 0.51}, {"member": "O₂", "note": "In 5 of 5 cells, r²SCAN+rVV10 gives 2.12, 0.01, 0.09, 0.48 and 0.31. Doubts: a cell's highest top wasn't reached.", "r²SCAN+rVV10": 0.31, "rev-vdW-DF2": 0.49, "PBE0-D3(BJ)": 0.43, "r²SCAN": 0.54}, {"member": "HCl", "note": "In 5 of 5 cells, r²SCAN+rVV10 gives 4.07, -0.17, 0.58, 1.10 and 0.63. Doubts: the gas sometimes reacted with the film in DFT.", "r²SCAN": 0.91}, {"member": "CO₂", "note": "In 5 of 5 cells, r²SCAN+rVV10 gives 2.92, -0.29, 0.14, 0.64 and 0.35. Doubts: the gas sometimes reacted with the film in the learned potential; a cell's value may be too low.", "rev-vdW-DF2": 0.55, "PBE0-D3(BJ)": 0.43}, {"member": "Cl₂", "note": "In 4 of 5 cells, r²SCAN+rVV10 gives -0.18, 0.65, 1.81 and 0.94. Doubts: the gas sometimes reacted with the film in the learned potential; the cells with no path may be the higher ones.", "rev-vdW-DF2": 0.96}]}, {"quantity": "the barrier to diffusion, which is the highest energy on the lowest endless path minus the lowest site's, in eV", "methods_and_checks": ["Plane-wave PAW DFT in VASP 6.6.1, at Γ, as medians over up to five periodic amorphous cells of about 100 to 150 atoms, each with one whole, neutral molecule or atom of the gas. The cells were quenched by a learned potential, or built by bond switching with an assumed chemistry, and then relaxed by DFT. A learned potential proposed the sites and paths, with N₂ standing in for O₂ and NO, and r²SCAN+rVV10 converged those that decide. The other methods are single points at its structures, and r²SCAN alone lacks long-range dispersion. There is no zero-point or thermal term. Only the whole gas is followed. One that reacts with a film may be held more tightly, or pass through in another form, which these values leave out. r²SCAN+rVV10's medians, with zero-point energy, were compared with measurements by marks that were set beforehand. Plain, melt-quenched amorphous SiO₂ passes, against silica glass. For He, Ne, H₂, O₂, Ar and N₂ the barriers to diffusion are off by 0.11 eV (14%) on average, and the permeabilities, at 200 to 1,000 °C, by a factor of 5. With Kr too, the permeabilities' activation energies are off by 0.16 eV (19%). Ar's barriers are too high, and O₂'s and N₂'s too low. SiO₂ of ordinary density that was built by bond switching is too open: its permeabilities are about 30 times too high, and their activation energies just miss their mark of 25%. A looser set of four barriers to diffusion, whose real films may differ from these cells, is off by 44%, and misses its mark of 35%. He's in amorphous ZrSiO₄ is within 1%, and water's is too low by under 10% in SiO₂ and by about a quarter in porous SiCOH, but H₂'s in hydrogenated carbon is six times too high. Against membranes that probably have pores or defects, with no mark, the activation energies of He and H₂ in SiC:H are six to eight times too high, and in the most methylated SiCOH, He's is about 20% too high and CO₂'s a third of the measured one. So a deposited film may pass a gas far more easily than these cells do. No other member was checked."], "members": [{"member": "He", "note": "In 5 of 5 cells, r²SCAN+rVV10 gives 0.72, 0.02, 0.11, 0.17 and 0.16.", "r²SCAN+rVV10": 0.16, "rev-vdW-DF2": 0.21, "PBE0-D3(BJ)": 0.15, "r²SCAN": 0.16}, {"member": "Ne", "r²SCAN+rVV10": 0.31, "rev-vdW-DF2": 0.41, "PBE0-D3(BJ)": 0.34, "r²SCAN": 0.31}, {"member": "Ar", "rev-vdW-DF2": 1.34, "PBE0-D3(BJ)": 1.16, "r²SCAN": 1.21}, {"member": "Kr", "r²SCAN+rVV10": 1.7, "rev-vdW-DF2": 1.84, "PBE0-D3(BJ)": 1.65, "r²SCAN": 1.73}, {"member": "Xe", "note": "In 5 of 5 cells, r²SCAN+rVV10 gives 6.22, 0.72, 1.89, 3.07 and 2.47.", "r²SCAN+rVV10": 2.47, "rev-vdW-DF2": 2.55, "PBE0-D3(BJ)": 2.36, "r²SCAN": 2.49}, {"member": "H₂", "r²SCAN+rVV10": 0.26, "rev-vdW-DF2": 0.33, "PBE0-D3(BJ)": 0.24, "r²SCAN": 0.26}, {"member": "HF", "note": "In 5 of 5 cells, r²SCAN+rVV10 gives 1.85, 0.30, 0.38, 0.46 and 0.38. Doubts: the gas sometimes reacted with the film in DFT; a lower path may have been missed; a cell's value may be too low.", "rev-vdW-DF2": 0.43, "PBE0-D3(BJ)": 0.36, "r²SCAN": 0.39}, {"member": "H₂O", "note": "In 5 of 5 cells, r²SCAN+rVV10 gives 1.35, 0.34, 0.84, 1.00 and 0.70. Doubts: the gas sometimes reacted with the film in the learned potential; a lower path may have been missed.", "r²SCAN+rVV10": 0.84, "rev-vdW-DF2": 0.91, "PBE0-D3(BJ)": 0.77, "r²SCAN": 0.85}, {"member": "NH₃", "note": "Doubts: the gas sometimes reacted with the film in the learned potential; a lower path may have been missed.", "r²SCAN+rVV10": 1.52, "rev-vdW-DF2": 1.66, "PBE0-D3(BJ)": 1.53, "r²SCAN": 1.55}, {"member": "CH₄", "note": "In 5 of 5 cells, r²SCAN+rVV10 gives 4.83, 0.33, 0.95, 1.71 and 1.55.", "r²SCAN+rVV10": 1.55, "rev-vdW-DF2": 1.73, "PBE0-D3(BJ)": 1.46, "r²SCAN": 1.54}, {"member": "CO", "note": "In 5 of 5 cells, r²SCAN+rVV10 gives 2.85, 0.18, 0.53, 1.00 and 0.82. Doubts: the gas sometimes reacted with the film in the learned potential.", "r²SCAN+rVV10": 0.82, "rev-vdW-DF2": 0.98, "PBE0-D3(BJ)": 0.84, "r²SCAN": 0.85}, {"member": "N₂", "note": "Doubts: the gas sometimes reacted with the film in the learned potential.", "r²SCAN+rVV10": 0.92}, {"member": "NO", "note": "In 5 of 5 cells, r²SCAN+rVV10 gives 2.43, 0.14, 0.43, 0.80 and 0.65. Doubts: a relaxation failed; a cell's value is only a lower bound."}, {"member": "O₂", "note": "In 5 of 5 cells, r²SCAN+rVV10 gives 2.45, 0.30, 0.38, 0.78 and 0.63. Doubts: a cell's highest top wasn't reached.", "rev-vdW-DF2": 0.78}, {"member": "HCl", "note": "Doubts: the gas sometimes reacted with the film in DFT."}, {"member": "CO₂", "note": "Doubts: the gas sometimes reacted with the film in the learned potential; a cell's value may be too low.", "rev-vdW-DF2": 1.01}, {"member": "Cl₂", "note": "Doubts: the gas sometimes reacted with the film in the learned potential; the cells with no path may be the higher ones.", "rev-vdW-DF2": 1.56, "PBE0-D3(BJ)": 1.36, "r²SCAN": 1.48}]}]}